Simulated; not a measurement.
{"formula": "Hf2ZrTi3N6", "space_group": "C2/m", "property": "optical response and colour of a metal", "method": {"name": "r²SCAN", "program": "dft", "known_error": "In our tests on 21 metals, its reflectance near 633 nm missed the measured one by 4 percentage points in the median, but by 19 to 28 in copper, TiN and AuAl₂, and in an earlier test by 38 in VN."}, "notes": ["The spectrum is that of independent particles, without local fields or spin–orbit coupling. The free electrons' damping isn't calculated, but taken as 0.1 eV. The transitions between bands are smeared by 0.1 eV, and their lifetimes, which would smooth peaks and dips, are left out.", "A reflectance is a flat surface's at normal incidence, and the colour is that of its mirror reflection in daylight. They and ε are means over polarisations. The film is free-standing and has that mean ε, and the sunlight is AM1.5G. The sphere is far smaller than the wavelength, and a value for a range is a mean over photon energy.", "The lowest plasmon is taken as the first energy at which ε₁ rises through zero with an ε₂ under 2, or under 5 if that zero is sharp. The strongest peak of energy loss can lie far higher. Over 8 eV ε₁ often grazes zero, so the plasmon can be many eV wide, and another zero could have counted. Its energy hasn't been tested against measurement."], "values": {"unscreened_plasma_energy_of_free_electrons_eV": 6.61, "least_unscreened_plasma_energy_over_polarisations_eV": 6.35, "polarisation_of_plasmon_and_onset": "none, as they are those of the mean ε", "lowest_plasmon_eV": 15.32, "interband_onset_eV": null, "reflectance_percent": {"450 nm": 44, "550 nm": 77, "633 nm": 86, "650 nm": 87}, "permittivity_at_633_nm": {"ε1": -11, "ε2": 3.4}, "interband_ε2": {"0.5 eV": 87, "0.75 eV": 22, "1 eV": 9.3, "1.25 eV": 5.8, "1.5 eV": 4.6, "2 eV": 2.7, "3 eV": 2.1, "5 eV": 4.9}, "plasmonic_quality_−ε1/ε2_at_633_nm": 3.3, "colour_CIELAB": {"L*": 90, "a*": -3, "b*": 28, "C*": 28}, "sunlight_absorbed_by_an_opaque_piece_percent": 21, "daylight_through_a_10_nm_film_percent": 64, "width_of_hyperbolic_range_eV": 0.0, "absorption_of_a_small_sphere_in_water_um2_per_um3": {"400 to 700 nm": 52, "700 to 1350 nm": 1.7}, "mean_interband_ε2_from_800_to_2500_nm": 18}, "structure": {"cell": {"a": 5.411, "b": 9.374, "c": 5.36, "beta": 109.66}, "sites": [["Hf", "4g", 0, 0.3335, 0], ["Zr", "2a", 0, 0, 0], ["Ti", "2d", 0, 0.5, 0.5], ["Ti", "4h", 0, 0.1664, 0.5], ["N", "4i", 0.2509, 0, 0.7389], ["N", "8j", 0.2443, 0.331, 0.7397]], "relaxed_in": "r²SCAN", "starting_structure": "a calculated one from the Alexandria database"}, "ground_state": {"method": "r²SCAN", "program": "dft", "energy_above_hull_meV_per_atom": 59, "magnetic_order": "none"}, "notes_on_the_results": {"notes": ["The free electrons' plasma energy is 6.61 eV (6.8 perpendicular to the bc plane, 6.7 along b and 6.3 along c). The mean ε₁ first rises through zero at 3.03 eV, but with an ε₂ of 2.3 that is too damped to count as a plasmon. With such a loss a zero counts only if its width is under a fifth of its energy, and this one's width is 0.72 eV. The lowest zero that is sharp, or has little loss, is the plasmon at 15.32 eV.", "Up to 8 eV, the mean ε₂ of the transitions between bands has a local peak of 8.8 at 6.2 eV. It is already over 1 at 0.3 eV, the lowest energy that is looked at, so no onset is given. A clear window, in which it stays under 1 just above the plasmon, is looked for only where the plasmon lies under 5 eV.", "Between 0.5 and 5 eV, a small sphere of it in water absorbs with its most prominent peak at 2.56 eV, where its cross-section for each volume is 99 μm² per μm³ and ε is −2.8 + 2.5i for the polarisation that absorbs most. The sphere's plasmon needs ε₁ near −3.5 and a small ε₂.", "From 7.70 eV to 7.94 eV, ε₁ is negative for one polarisation and positive for another, and that is the widest of several such stretches. But to count as hyperbolic it has to be larger in size than ε₂ in both, and no such range is 0.05 eV wide. Within that stretch it comes nearest at 7.80 eV, where ε is −0.33 + 7.3i along b and 1.1 + 6.4i perpendicular to the ab plane."]}, "run_times": {"this_property": ["r²SCAN single point with independent-particle optics (12 atoms, 8×8×8 k-mesh, 141 bands, k·p interpolation between the k-points): 70 s on 16 vCPUs (AMD EPYC)."]}}